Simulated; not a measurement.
{"formula": "LaVO4", "space_group": "P2_1/c", "property": "point defect", "of": {"defect": "interstitial H"}, "method": {"name": "DD-RSH-CAM supercell at one k-point, with the atoms held where r²SCAN left them after a search in PBEsol, and corrected for its size", "program": "Our DFT code for the hybrid's energies, with VASP 6.6.1 for the search and the defect's orbitals, our DFT code for the band gap and the permittivities, and pydefect 0.10.1 for the correction", "known_error": "This sort of defect wasn't checked systematically, but donors' levels deeper than 0.1 eV were 0.4 eV from measured ones on average, and anion vacancies' 0.2 eV. Those checks against measurement, and any on this hybrid's levels in the notes, took its energies from VASP, and weren't repeated with our DFT code's, which are used here."}, "notes": ["Charges from +1 to −1 were calculated, in a supercell of 72 atoms whose images lie 9.9 Å apart. There, at one mean-value k-point, away from Γ, VASP relaxed eleven defect structures with PBEsol, and then, with r²SCAN, the best at each charge that the defect held. A relaxation stops, often at its first step in the second functional, once it is predicted to gain under 4 meV more in the first or 8 meV in the second, and that gain is counted. One that runs out of steps may have up to 50 meV left. The size correction (after Kumagai and Oba) uses a static permittivity of 13.4 to 18.7 by axis.", "Only its likeliest places were calculated, so a lower one may have been missed. Only the nearest neighbours are listed, so longer bonds may be left out.", "The remaining notes are on the crystal's structure and ground state.", "A real form can lie above another if it is made at high pressure or temperature. DFT can also misrank two forms, as r²SCAN puts rutile above anatase, and hcp Co above bcc.", "In our tests on thirteen oxides of pentavalent V, the gap in r²SCAN was from 13% narrower than the measured one to 30% wider, and more often wider."], "caution": "Some of these results are doubtful; see the notes after them.", "values": {"host_band_gap_eV": 6.69, "stable_charges": [1, 0], "transition_levels": [{"charges": "+1/0", "above_valence_band_eV": 3.82, "below_conduction_band_eV": 2.87}]}, "structure": {"cell": {"a": 6.724, "b": 7.29, "c": 8.4, "beta": 125.73}, "sites": [["La", "4e", 0.1756, 0.1564, 0.2781], ["V", "4e", 0.3138, 0.6649, 0.1988], ["O", "4e", 0.1116, 0.6562, 0.6141], ["O", "4e", 0.1814, 0.0016, 0.7541], ["O", "4e", 0.3424, 0.6054, 0.0181], ["O", "4e", 0.391, 0.2202, 0.1183]], "relaxed_in": "r²SCAN", "starting_structure": "a measured one from the Crystallography Open Database"}, "ground_state": {"method": "r²SCAN", "program": "our DFT code", "energy_above_hull_meV_per_atom": 10, "magnetic_order": "none"}, "notes_on_the_results": {"notes": ["VASP then ran DD-RSH-CAM on three of the defect's structures and on the perfect cell, with the atoms held. Those are the states that were stable in r²SCAN or might become so, and the hybrid hasn't tested any other charge. The valence-band top is the perfect cell's highest level, moved by r²SCAN's step from its k-point to the true top, and the gap of 6.7 eV is DD-RSH-CAM's by our DFT code. DD-RSH-CAM's share of exact exchange falls from 100% at short range to 24% at long range, which is the inverse of the crystal's electronic permittivity, and is half way between at 0.3 Å. Where a band edge is made of d levels whose shell isn't full, DD-RSH-CAM's gap can be far too wide: by 1 to 3 eV in the monoxides from MnO to NiO (Liu et al., 2020, J. Phys.: Condens. Matter 32, 015502). In our tests it is 0.7 eV too wide in TiO₂, whose shell is empty, and in LiCoO₂, whose cobalt has no moment, it is 6.5 eV where HSE06 gives 4.2. Our DFT code then ran each of VASP's DD-RSH-CAM supercells again, with its own PAW files, starting from VASP's spins, and sought no other spin. The hybrid's energies and forces, the potentials for its size corrections and the perfect cell's levels are all our DFT code's. VASP's runs give only the shapes and heights of the defect's orbitals, which decide whether a state counts, and the atoms' shares of the spin.", "As the Fermi level rises through the gap, the defect's charge goes from +1 to 0. (+1/0) lies 3.82 eV above the valence-band top and 2.87 eV below the conduction-band bottom. No negative state was found to be stable in the gap.", "Counting from the valence-band top, the study from r²SCAN's energies, in HSE06's gap of 5.2 eV, has (+1/0) at 3.81 eV; (0/−1) at 4.75 eV. That puts (+1/0) 1.34 eV and (0/−1) 0.40 eV below HSE06's conduction-band bottom.", "At a charge of +1, it has 1 O at 1.05 Å. At a charge of 0, with one unpaired electron and 95% of the atoms' spin on one V, it has 1 O at 1.01 Å.", "At a charge of 0, DD-RSH-CAM leaves a force of 1.1 eV/Å, net of any in the perfect cell, on an atom, so that state might gain up to some tenths of an eV by relaxing.", "The remaining notes are on the crystal's structure and ground state.", "The crystal lies 10 meV per atom above another structure of this formula, one from the Materials Project in space group I4_1/amd."]}, "run_times": {"this_property": ["Our DFT code, r²SCAN DFPT permittivity and Born charges with their ground state (24 atoms, 36 k-points, further k-points of its own for the field's response): 12 s on 16 vCPUs (AMD EPYC).", "Our DFT code, RPA@r²SCAN dielectric matrix at one q-point with its ground state (24 atoms, 2 k-points, 1,394 empty bands, 150 eV screening cutoff): 39 s on 16 vCPUs (AMD EPYC).", "Our DFT code, DD-RSH-CAM single point (24 atoms, 20 k-points): 60 s on 16 vCPUs (AMD EPYC).", "Our DFT code, DD-RSH-CAM's screened stand-in single point with band energies (24 atoms, 20 k-points, bands at 3 k-points): 3.0 min on 16 vCPUs (AMD EPYC).", "Our DFT code, r²SCAN single point (24 atoms, 36 k-points): 26 s on 4 vCPUs (Intel Xeon).", "Our DFT code, HSE06 single point with band energies (24 atoms, 20 k-points, bands at 3 k-points): 2.5 min on 16 vCPUs (AMD EPYC).", "Our DFT code, r²SCAN single point with band energies (24 atoms, 60 k-points, bands at 4 k-points): 11 s on 16 vCPUs (AMD EPYC).", "Our DFT code, r²SCAN DFPT Γ-point phonons, permittivity and Born charges with their ground state (24 atoms, 36 k-points, further k-points of its own for the field's response): 1.7 min on 16 vCPUs (AMD EPYC).", "pydefect, finite-size charge corrections, 15 runs: 2 to 4 s each on 4 vCPUs, summing to 35 s.", "Our DFT code, DD-RSH-CAM single point of a supercell, 4 runs (1 k-point): from 8.5 min (72 atoms) to 40 min (73 atoms, spin-polarised) on 4 vCPUs (Intel Xeon), summing to 68 min.", "Its runs, timed or not, include those on the perfect crystal, and the semilocal search for the defect's structures."]}}